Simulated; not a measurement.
{"formula": "Sr4GeTe5", "space_group": "I4", "property": "phonon spectrum", "method": {"name": "harmonic phonons by finite displacements in r²SCAN+rVV10", "program": "The DFT code for the forces and phonopy 4.13 for the interpolation, with our own scripts for the force constants and sums", "known_error": "In our tests of r²SCAN on insulators without moments, the highest optical frequency at Γ, without any longitudinal shift, was typically 1.3% from the measured one (91 crystals) and the entropy at 298 K 1.2% (62), with nine in ten within about 6 and 4%, but one soft polar mode was 30% too low."}, "notes": ["The force constants are from frozen waves at 4 distinct wavevectors, on a superlattice that is at least 13 Å across.", "The LO–TO splitting is from Born charges and ε∞ found by perturbation theory with r²SCAN.", "The optical frequencies at Γ are without the shift of the longitudinal modes.", "The sums over the modes are given whether or not the crystal survives to each temperature, and leave out anharmonicity and thermal expansion.", "An instability between the calculated wavevectors could be missed, as could a weak one to a uniform strain.", "The Debye temperature is that of a Debye spectrum with the same mean frequency, and can lie far from the usual one, which rests on the sound waves.", "The dispersion's lines are in the reciprocal axes of the conventional cell, and run from Γ up to the wave that doubles the primitive cell. A point with * is interpolated, which is least sure for the lowest branches, and can make a real mode imaginary. At ζ = 0 the longitudinal modes have their shift for that direction.", "Wavevectors q are in the reciprocal axes of the conventional cell. After ≡ comes the shortest equivalent one.", "The values leave out spin–orbit coupling.", "The remaining notes are on the crystal's structure and ground state.", "The gap in r²SCAN+rVV10 is typically 20 to 30% too narrow, by our tests.", "With spin–orbit coupling a gap in r²SCAN+rVV10 is usually too narrow, so it needn't be nearer the real one than the gap without."], "values": {"has_imaginary_modes": false, "highest_frequency_cm-1": 177, "optical_frequencies_at_gamma_cm-1": [39, 39, 54, 57, 57, 57, 76, 77, 80, 80, 84, 85, 93, 93, 110, 120, 120, 121, 129, 131, 133, 133, 134, 135, 140, 140, 157], "highest_longitudinal_frequency_at_gamma_cm-1": 177, "frequencies_at_zone_boundary_cm-1": {"q = (1/2, 1/2, 0)": [32, 37, 40, 46, 48, 51, 55, 61, 63, 65, 71, 73, 77, 80, 86, 88, 98, 108, 120, 123, 127, 129, 131, 133, 134, 135, 141, 150, 152, 159], "q = (1/2, 0, 1/2)": [37, 44, 47, 51, 55, 61, 65, 71, 73, 81, 82, 90, 91, 98, 99, 100, 103, 103, 105, 109, 115, 121, 125, 130, 132, 140, 142, 148, 151, 173], "q = (0, 0, 1) ≡ (1, 0, 0)": [37, 37, 42, 42, 43, 46, 52, 52, 57, 57, 61, 61, 71, 92, 95, 109, 111, 111, 118, 118, 122, 131, 131, 131, 133, 136, 139, 142, 142, 158]}, "dispersion_cm-1": {"(ζ, 0, 0)": {"ζ = 0": [0, 0, 0, 39, 54, 57, 57, 57, 69, 76, 77, 80, 84, 85, 85, 93, 97, 110, 120, 121, 127, 129, 131, 133, 133, 134, 135, 140, 157, 168], "ζ = 1/2*": [25, 30, 40, 44, 50, 52, 53, 57, 61, 67, 71, 74, 76, 79, 88, 97, 101, 105, 119, 123, 128, 129, 131, 132, 135, 136, 138, 141, 156, 160], "ζ = 1": [37, 37, 42, 42, 43, 46, 52, 52, 57, 57, 61, 61, 71, 92, 95, 109, 111, 111, 118, 118, 122, 131, 131, 131, 133, 136, 139, 142, 142, 158]}, "(ζ, ζ, 0)": {"ζ = 0": [0, 0, 0, 39, 54, 57, 57, 57, 69, 76, 77, 80, 84, 85, 85, 93, 97, 110, 120, 121, 127, 129, 131, 133, 133, 134, 135, 140, 157, 168], "ζ = 1/4*": [18, 27, 39, 46, 49, 50, 60, 61, 63, 66, 69, 73, 76, 81, 92, 94, 104, 113, 115, 120, 127, 129, 131, 132, 133, 134, 138, 143, 157, 164], "ζ = 1/2": [32, 37, 40, 46, 48, 51, 55, 61, 63, 65, 71, 73, 77, 80, 86, 88, 98, 108, 120, 123, 127, 129, 131, 133, 134, 135, 141, 150, 152, 159]}, "(0, 0, ζ)": {"ζ = 0": [0, 0, 0, 39, 39, 55, 57, 57, 57, 76, 77, 80, 80, 84, 85, 93, 93, 110, 120, 120, 121, 131, 133, 133, 133, 134, 140, 140, 148, 177], "ζ = 1/2*": [26, 32, 38, 45, 48, 68, 70, 71, 73, 84, 87, 91, 92, 99, 99, 101, 101, 104, 109, 114, 115, 125, 129, 129, 130, 137, 142, 144, 145, 173], "ζ = 1": [37, 37, 42, 42, 43, 46, 52, 52, 57, 57, 61, 61, 71, 92, 95, 109, 111, 111, 118, 118, 122, 131, 131, 131, 133, 136, 139, 142, 142, 158]}}, "density_of_states": {"bin_width_cm-1": 10, "percent_of_modes": [0, 0, 1, 5, 8, 7, 9, 8, 8, 7, 6, 8, 8, 11, 6, 3, 1, 2]}, "mean_frequency_cm-1": 96, "mean_frequency_by_element_cm-1": {"Sr": 108, "Ge": 86, "Te": 88}, "debye_temperature_of_the_mean_frequency_K": 184, "widest_gap_cm-1": 0, "zero_point_energy_meV_per_atom": 17.8, "vibrational_free_energy_meV_per_atom": {"50 K": 16, "100 K": 8, "200 K": -23, "298 K": -66, "600 K": -242, "1000 K": -536}, "vibrational_entropy_J_per_K_mol_atoms": {"50 K": 8.9, "100 K": 21.3, "200 K": 37.1, "298 K": 46.7, "600 K": 64.0, "1000 K": 76.7}, "isochoric_heat_capacity_J_per_K_mol_atoms": {"50 K": 14.0, "100 K": 21.0, "200 K": 23.9, "298 K": 24.4, "600 K": 24.8, "1000 K": 24.9}, "isochoric_specific_heat_at_298_K_J_per_g_K": 0.23, "mean_on_site_force_constant_N_per_m": {"Sr": 66, "Ge": 43, "Te": 67}, "rms_displacement_along_one_axis_at_298_K_Å": {"Sr": 0.115, "Ge": 0.183, "Te": 0.115}, "rms_displacement_along_one_axis_at_0_K_Å": {"Sr": 0.046, "Ge": 0.061, "Te": 0.042}, "rms_displacement_by_axis_at_298_K_Å": {"Sr": {"c": 0.116, "perpendicular to c": 0.115}, "Ge": {"c": 0.135, "perpendicular to c": 0.202}, "Te": {"c": 0.115, "perpendicular to c": 0.115}}}, "structure": {"cell": {"a": 10.361, "c": 6.616}, "sites": [["Sr", "8c", 0.0971, 0.301, 0], ["Ge", "2a", 0, 0, 0.4568], ["Te", "2a", 0, 0, 0.0395], ["Te", "8c", 0.0957, 0.2864, 0.4991]], "relaxed_in": "r²SCAN+rVV10", "starting_structure": "a calculated one from the Alexandria database"}, "ground_state": {"method": "r²SCAN+rVV10", "program": "dft", "energy_above_hull_meV_per_atom": 57, "magnetic_order": "none"}, "notes_on_the_results": {"notes": ["The zone's boundary is listed only where a wave doubles the cell. The softest mode there has 56% of its kinetic energy on Te and 40% on Sr, and moves the atoms mostly along c.", "The spectrum has no gap wider than 6 cm⁻¹."]}, "run_times": {"this_property": ["r²SCAN+rVV10 single point, 72 runs: from 13 s (10 atoms, 128 k-points) to 55 s (20 atoms, 64 k-points) on 16 vCPUs, summing to 38 min.", "r²SCAN DFPT permittivity and Born charges with their ground state (10 atoms, 45 k-points, 6×6×6 k-mesh for the density and further k-points of its own for the field's response): 51 s on 16 vCPUs (AMD EPYC).", "phonopy, phonon spectrum and thermal properties from given force constants (10 atoms): 3 s on 4 vCPUs (Intel Xeon).", "phonopy, phonon density of states from given force constants (10 atoms): 2 s on 4 vCPUs (Intel Xeon).", "phonopy, phonon dispersion from given force constants (10 atoms): 1 s on 4 vCPUs (Intel Xeon).", "Together these used 10 vCPU-hours."]}}